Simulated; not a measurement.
{"film": "amorphous Ga–Zn oxide (Ga:Zn = 1:5)", "defect": "an oxygen vacancy", "method": "Plane-wave PAW DFT in VASP 6.6.1, with the potentials In_d, Ga_d_GW, Zn, O and H, at 450 eV, in a periodic amorphous cell of about 72 metal atoms, made self-consistent at the one k-point (¼, ¼, ¼). Each run begins with a rough one in PBEsol, which in a charged cell gives a BRMIX warning, as it starts from neutral atoms. Every run is a single point at a structure that r²SCAN relaxed in our DFT code, in a cell that a learned potential had quenched. A defect's structure is a minimum from a search about one site. It needn't be the lowest there, nor its charge the stable one. The cell has one defect for about 100 O, and a uniform background cancels any charge. Its O are matched to the perfect film's by the least movement, which also names any vacant site, and a distance from the defect is from the nearest of that site and its H. r²SCAN and LAK are meta-GGAs, and HSE06 is a screened hybrid. A quadrupole coupling, as NMR sees it, is C_Q = eQV_zz/h, where V_zz is the largest principal value in size of the electric field gradient at the nucleus, with the atoms at rest and no spin. η is that tensor's asymmetry, from 0 to 1, and near 1 the sign of C_Q means little. Q is 2.85783 for ²H, −25.58 for ¹⁷O, 772 for ¹¹⁵In, 107 for ⁷¹Ga and 122 for ⁶⁷Zn, in mb (Pyykkö, Mol. Phys. 116, 1328, 2018), the last good to 8%. The cores are frozen, so their polarisation is left out. The atoms described are any H, any hydroxyl's O, the nearest metal to any H on metal and, where electrons are trapped, the nearby metal or pair of metals whose spheres gain most s electrons in r²SCAN. Beside an H, those must also match the metals that hold the electrons in our DFT code. If that leaves no O or no metal, the most changed one is added, which is that within 4 Å whose 1s level the defect moves most, up or down. In, Ga and Zn count as bonded to O within 2.65, 2.35 and 2.5 Å, and to H within 2.45, 2.2 and 2.25, and H to O within 1.3.", "film's_making": "The film is modelled by 7 cubic, periodic and stoichiometric cells of 150 atoms, with no surface and no hydrogen of their own. A learned potential cooled each from a melt, at 30 K/ps from 1,900 to 700 K, at no pressure. Most compositions were cooled more slowly, but those like this one then tend to crystallise. 1 more of this film's cells was dropped for beginning to crystallise. r²SCAN relaxed the cells to zero pressure, though a cube keeps a shear stress of about 1 GPa, and aged them: it put a vacancy (neutral, and +2) or a proton at each O, or a hydride beside each metal atom, relaxed, undid that and relaxed again, and kept any form that was over 0.04 eV lower with no O–O or metal–metal bond. A wider search can still find lower ones. A sputtered or ALD film isn't made so, and its structure may differ.", "known_errors": "Against PySCF's r²SCAN with all electrons in 11 small molecules, the gradients at In, Ga and Zn were on average 10 to 12% too small with the usual potentials, and 2 to 4% with semicore ones, which free the next s and p shells. With either they were about 4% too small at O, and 3% too large at H. In four cells of amorphous InGaZnO₄, semicore potentials raised In's by 10%, Ga's by 9% and Zn's by 4%. No value here is corrected for that. In five defects' cells with the usual potentials, a cutoff of 600 eV or four k-points moved an element's in r²SCAN by under 1% on average. No larger cell was tried, and no second code has repeated a film.", "lab_check": "Against seven measured couplings of Zn, Ga and O in crystalline oxides and hydroxides, r²SCAN's median miss was 20%, which misses our bar of 15%, LAK's 20% and HSE06's 18%. r²SCAN's were 20 to 26% too small at three Ga, 43% at the one Zn, and up to 17% too large at three O. With semicore potentials, which we tried afterwards, its median miss was 18%. We found none at In or H, or in a film.", "series": "Quadrupole couplings: oxygen vacancies in amorphous Ga–Zn oxide (Ga:Zn = 1:5)", "cell": {"name": "cell 2, site 83", "atoms_with_no_defect": "Ga12 Zn60 O78", "side_Å": 12.43, "film's_density_g/cm³": 5.27}, "charge": "0", "metals_about_the_vacant_site_in_the_perfect_film": "GaZn2", "atoms_within_4_Å_of_the_defect_or_described_below,_by_their_numbers_in_this_cell,_xyz_in_Å": "the vacant site: 0.00 0.00 0.00; Ga 3: 0.56 0.28 -1.44; Zn 32: -0.70 -1.51 -0.18; Zn 28: 0.80 -0.06 2.28; O 90: 0.92 2.16 -1.05; Zn 37: 1.60 2.21 0.70; Zn 48: 2.21 -1.74 -0.25; O 73: 2.32 -0.38 -1.65; O 99: 2.09 -1.18 1.61; O 80: 0.70 -2.91 -0.62; O 140: -1.62 2.12 1.58; O 115: -1.33 -2.36 1.63; O 116: -2.27 -1.71 -1.43; O 95: 0.08 0.34 -3.27; O 121: -0.72 0.00 3.37; O 87: 1.81 1.71 2.48; Zn 52: -2.26 -1.10 2.76; Ga 9: -3.27 1.57 0.97; O 92: -3.60 -0.26 1.34", "about_this_form": ["In r²SCAN this form's highest filled level lies 0.3 to 0.7 eV under the conduction edge. "], "nuclei": [{"nucleus": "¹⁷O of atom 99", "is": "the most changed O within 4 Å", "neighbours_(and_how_many_O_each_metal_has)": "Zn at 1.84 Å (3 O), Zn at 1.89 Å (4 O), Zn at 1.94 Å (4 O)", "from_the_defect_Å": 2.89, "in_the_perfect_film": "Zn at 1.87 Å (4 O), Zn at 1.91 Å (4 O), Zn at 1.93 Å (4 O)", "moved_from_there_Å": 0.06, "in_the_perfect_film_in_r²SCAN": {"C_Q_MHz": 3.07, "η": 0.17}, "C_Q_MHz": {"r²SCAN": 4.12, "LAK": 3.81, "HSE06": 4.26}, "η": {"r²SCAN": 0.36, "LAK": 0.36, "HSE06": 0.36}}, {"nucleus": "⁷¹Ga of atom 3", "is": "a metal with a share of the trapped electrons", "neighbours": "O at 1.89, 1.90 and 1.96 Å; nearest metal Zn at 2.52 Å", "from_the_defect_Å": 1.57, "in_the_perfect_film": "O at 1.83, 1.84, 1.84 and 1.89 Å; nearest metal Zn at 2.96 Å", "moved_from_there_Å": 0.33, "s_electrons_gained_in_r²SCAN": 0.12, "in_the_perfect_film_in_r²SCAN": {"C_Q_MHz": -13.5, "η": 0.99}, "C_Q_MHz": {"r²SCAN": -17.5, "LAK": -18.7, "HSE06": -19.2}, "η": {"r²SCAN": 0.41, "LAK": 0.38, "HSE06": 0.41}}, {"nucleus": "⁶⁷Zn of atom 32", "is": "a metal with a share of the trapped electrons", "neighbours": "O at 2.02, 2.03 and 2.10 Å; nearest metal Ga at 2.52 Å", "from_the_defect_Å": 1.68, "in_the_perfect_film": "O at 1.93, 1.97, 1.99 and 2.04 Å; nearest metal Ga at 2.97 Å", "moved_from_there_Å": 0.28, "s_electrons_gained_in_r²SCAN": 0.05, "in_the_perfect_film_in_r²SCAN": {"C_Q_MHz": 9.6, "η": 0.25}, "C_Q_MHz": {"r²SCAN": 11.1, "LAK": 11.6, "HSE06": 11.9}, "η": {"r²SCAN": 0.33, "LAK": 0.2, "HSE06": 0.17}}], "other_atoms_within_4_Å": {"columns": "the atom (and its neighbours), its distance from the defect in Å, C_Q in MHz in the perfect film in r²SCAN, the same here in r²SCAN, LAK and HSE06, and η here in r²SCAN", "rows": ["Zn 28 (3 O, was 4 O) 2.42 -23.4 45.8 46.4 46.6 0.85", "O 90 (GaZn3) 2.57 2.19 2.17 2.00 2.22 0.05", "Zn 37 (3 O) 2.81 49.5 48.9 49.5 50.0 0.68", "Zn 48 (4 O) 2.83 20.1 17.2 17.3 17.5 0.26", "O 73 (GaZn2) 2.87 4.10 -3.48 -3.27 3.59 0.96", "O 80 (GaZn2) 3.06 3.46 -3.37 -3.10 -3.56 0.99", "O 140 (GaZn2) 3.10 4.63 -4.16 -3.98 -4.30 0.84", "O 115 (Zn4) 3.17 -1.82 -2.54 -2.46 -2.57 0.56", "O 116 (Zn4) 3.18 -1.80 1.37 1.36 1.40 0.85", "O 95 (Ga2Zn) 3.29 5.34 4.78 4.47 5.03 0.38", "O 121 (Zn4) 3.44 -1.32 -2.28 -2.23 -2.32 0.61", "O 87 (GaZn3) 3.51 -3.87 -3.69 -3.54 -3.84 0.43", "Zn 52 (5 O) 3.73 16.6 19.0 19.4 19.5 0.61", "Ga 9 (4 O) 3.76 -10.9 -13.2 -13.1 -13.8 0.66", "O 92 (GaZn3) 3.85 -2.90 -3.02 -2.87 -3.17 0.25"]}, "run_times": ["r²SCAN ground state, with core levels and field gradients, in VASP, 2 runs (149 to 150 atoms): 541 to 564 s each on 16 vCPUs (AMD EPYC).", "LAK ground state, with core levels and field gradients, in VASP (149 atoms): 404 s on 16 vCPUs (Intel Xeon).", "HSE06 ground state, with core levels and field gradients, in VASP (149 atoms): 3,429 s on 16 vCPUs (AMD EPYC)."]}